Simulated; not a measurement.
{"formula": "HfZrSe4", "space_group": "C2/m", "property": "refractive index and optical absorption", "method": {"name": "r²SCAN+rVV10 by independent particles, moved to HSE06's gap, without excitons, local fields, phonons or spin–orbit coupling", "program": "dft", "known_error": "In our tests on 54 crystals with direct gaps over 1.2 eV, it missed the refractive index measured below the gap by 3% on average, while Abbe numbers were about a quarter too high, and absorption near the edge was often only half the measured."}, "notes": ["Local fields would lower the index and the absorption most for light polarised perpendicular to its layers. In our tests on four layered semiconductors, that index less the one within the layers was 0.2 to 0.6 too high, so a large birefringence may be half the real one, and a small one many times too small or of the wrong sign.", "Coordinates of k are in the reciprocal axes of the conventional cell.", "The remaining notes are on the crystal's structure and ground state.", "With spin–orbit coupling a gap in r²SCAN+rVV10 is usually too narrow, so it needn't be nearer the real one than the gap without."], "caution": "Some of these results are doubtful; see the notes after them.", "values": {"refractive_index_at_long_wavelengths": 3.12, "electronic_permittivity": 9.72, "refractive_index_at_589_nm": 4.3, "refractive_index_at_589_nm_by_polarisation": {"perpendicular to the bc plane": 3.35, "along b": 4.68, "along c": 4.73}, "birefringence_at_long_wavelengths": 0.596, "birefringence_at_589_nm": 1.379, "abbe_number": null, "onset_of_direct_absorption_at_1_per_μm_eV": 1.88, "onset_above_band_gap_eV": 0.94, "onset_of_direct_absorption_at_10_per_μm_eV": 2.06, "direct_absorption_at_589_nm_per_μm": 12, "efficiency_of_an_ideal_solar_cell_0.5_μm_thick_by_direct_absorption_percent": 14.5}, "structure": {"cell": {"a": 12.894, "b": 3.772, "c": 6.534, "beta": 99.74}, "sites": [["Hf", "2a", 0, 0, 0], ["Zr", "2d", 0, 0.5, 0.5], ["Se", "4i", 0.1232, 0, 0.3718], ["Se", "4i", 0.3773, 0, 0.1231]], "relaxed_in": "r²SCAN+rVV10", "starting_structure": "a calculated one from the Alexandria database"}, "ground_state": {"method": "r²SCAN+rVV10", "program": "dft", "energy_above_hull_meV_per_atom": 10, "magnetic_order": "none"}, "notes_on_the_results": {"notes": ["Every transition is moved up by 0.35 eV, which makes the least direct gap 1.09 eV, as in HSE06. The band gap in HSE06 is 0.93 eV, and without phonons nothing is absorbed between the two.", "The transition across r²SCAN+rVV10's least direct gap, at the zone-boundary point k = (1, 0, 0), is weak: its Kane energy 2|p|²/m is 0.06 eV, as a mean over polarisations. That is summed over the 2 transitions within about 0.03 eV of the lowest. The first transition at that point whose mean Kane energy is 1 eV or more lies 0.97 eV higher.", "Direct absorption that is under 1 per μm, but can still matter in a thick piece, begins at the least direct gap of 1.09 eV.", "Some polarisation reaches 1 per μm at 1.86 eV, and at 2.08 eV all of them do, a spread of 0.22 eV. The first polarisation lies along b and the last perpendicular to the bc plane, 90° apart.", "Up to 8 eV, the mean ε₂, smoothed, has peaks of 22 at 2.6 eV and 9.6 at 5.4 eV.", "Light of 589 nm lies above the direct gap, so the index there is the real part of a complex one, which we haven't tested and which can change fast with the wavelength. The mean index rises by 0.4532 from 656 to 486 nm, for an Abbe number of 7.3, which doesn't count, since the crystal absorbs at or near those wavelengths.", "Sunlight (AM1.5G) offers 51.7 mA/cm² above the band gap of 0.93 eV, of which a film 500 nm thick on a mirror, with no reflection at its front, absorbs 25.1 by direct transitions. With only the radiative loss of a perfect absorber with that gap, a film's efficiency would be 14.5%.", "Spin–orbit coupling, which is left out, narrows the least direct gap by 0.18 eV, and may move the onsets by as much.", "The onsets share the error of HSE06's gap. In our tests on 27 semiconductors to which it gave under 1 eV, HSE06 missed the measured gap by 0.2 eV on average.", "The remaining notes are on the crystal's structure and ground state.", "Another structure of this formula, one built by analogy in space group P2/m, lies 9 meV per atom below the crystal.", "At its size, the gap in r²SCAN+rVV10 is typically 20 to 40% too narrow, by our tests, and can be under half the real one."]}, "run_times": {"this_property": ["HSE06 single point with band energies (6 atoms, 96 k-points, bands at 3 k-points): 32 s on 16 vCPUs (AMD EPYC).", "r²SCAN+rVV10 single point with independent-particle optics, 2 runs (6 atoms, 225 k-points): 24 s (1 k-point for the optics, 20 empty bands) and 7.4 min (39 empty bands) on 4 vCPUs (AMD EPYC).", "Together these used 40 vCPU-minutes."]}}